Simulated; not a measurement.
{"formula": "CuZnRuO4", "space_group": "Imma", "property": "relaxed structure and formation energy", "method": {"name": "r²SCAN", "program": "dft", "known_error": "On oxides and halides in our tests, it missed measured formation enthalpies by 0.07 eV per atom and volumes by 1% on average. Its competing phases and elements may have used any of our builds. Put on one zero, their energies agreed within 0.13 meV per atom in nine of ten, but about one magnetic run in fifty ended in another state."}, "notes": ["A learned potential took the relaxation's first steps, and DFT finished it. No distortion of lower symmetry was looked for, except any that an order of spins or orbitals brings, so the crystal may be unstable against one.", "The hull is built from a list of measured and predicted phases of these elements, in the same method. Most of those were relaxed by a learned potential and then loosely by DFT, which in a few left the potential's cell as it was.", "In our tests the cohesive energies of 22 transition metals missed by 0.4 eV per atom on average, and a compound carries its elements' errors in proportion.", "The states at the Fermi level are averaged over about 0.1 eV.", "A label such as O1 counts that element's sites, in the structure's order.", "The formation energy is relative to fcc Cu, hcp Zn, hcp Ru and O₂ molecules.", "Our list of phases has no other structure of this formula, so none was compared.", "r²SCAN binds monovalent Cu in oxides too weakly against divalent Cu and the metal, by about 0.1 eV for each Cu atom in our test against measurement. So it makes Cu₂O unstable against CuO and Cu, though the real one is stable.", "Without a U, r²SCAN can turn an insulating oxide or halide with moments into a metal.", "The calculation leaves out spin–orbit coupling, which is strong on Ru, and can change or remove the moments, and with them the order and any gap.", "r²SCAN can give a metal moments that are too large, or that the real one lacks, and can choose the wrong order."], "caution": "Some of these results are doubtful; see the notes after them.", "values": {"formation_energy_eV_per_atom": -1.148, "energy_above_hull_meV_per_atom": 51, "cohesive_energy_eV_per_atom": 4.44, "band_gap_eV": 0.0, "states_at_fermi_level_per_eV_per_atom": 0.21, "unenhanced_sommerfeld_coefficient_mJ_per_K2_per_mol_of_atoms": 0.48, "density_g_per_cm3": 6.39, "volume_Å3_per_atom": 10.92, "magnetic_order": "ferrimagnetic", "kind_of_order_is_decided_in_this_method": false, "net_moment_μB_per_formula_unit": 1.0, "dimensions_of_bonding": 3, "is_polar": false, "nearest_neighbours_Å": {"Cu–O": 1.95, "Zn–O": 1.96, "Ru–O": 2.0}, "neighbours": {"Cu": "6 O (4 at 1.95 and 2 at 2.47 Å) [CuO₆ octahedron, uneven bonds, angles 81 to 99°]", "Zn": "4 O (2 at 1.96 and 2 at 1.98 Å) [ZnO₄ tetrahedron, angles 101 to 112°]", "Ru": "6 O (4 at 2.00 and 2 at 2.02 Å) [RuO₆ octahedron, angles 85 to 95°]", "O1": "2 Cu at 1.95 Å, 1 Zn at 1.98 Å and 1 Ru at 2.02 Å", "O2": "1 Zn at 1.96 Å, 2 Ru at 2.00 Å and 1 Cu at 2.47 Å"}, "shortest_distances_of_other_pairs_Å": {"Cu–Cu": 2.86, "Ru–Ru": 2.92, "Cu–Ru": 3.07, "Zn–Zn": 3.35, "Cu–Zn": 3.36, "Zn–Ru": 3.47}, "lowest_mixture_of_other_formulas": [{"formula": "RuO2", "space_group": "P4_2/mnm", "share_of_atoms": 0.429, "formation_energy_eV_per_atom": -1.193, "structure_is_from": "the Materials Project"}, {"formula": "CuO", "space_group": "C2/c", "share_of_atoms": 0.286, "formation_energy_eV_per_atom": -0.771, "structure_is_from": "the Materials Project"}, {"formula": "ZnO", "space_group": "P6_3mc", "share_of_atoms": 0.286, "formation_energy_eV_per_atom": -1.636, "structure_is_from": "the Materials Project"}], "energy_above_that_mixture_meV_per_atom": 51}, "structure": {"cell": {"a": 5.729, "b": 5.831, "c": 9.15}, "sites": [["Cu", "4c", 0.25, 0.25, 0.25], ["Zn", "4e", 0, 0.25, 0.6554], ["Ru", "4a", 0, 0, 0], ["O", "8h", 0, 0.0275, 0.2198], ["O", "8i", 0.2364, 0.25, 0.9806]], "relaxed_in": "r²SCAN", "before_relaxation": {"source": "a calculated one from the Alexandria database", "space_group": "Imma", "cell": {"a": 5.823, "b": 5.886, "c": 9.292}, "sites": [["Cu", "4c", 0.25, 0.25, 0.25], ["Zn", "4e", 0, 0.25, 0.6563], ["Ru", "4a", 0, 0, 0], ["O", "8h", 0, 0.0295, 0.2178], ["O", "8i", 0.236, 0.25, 0.9789]]}}, "notes_on_the_results": {"notes": ["Through its 6 O, Cu shares edges with 2 Cu and 4 Ru, and corners with 6 Zn. Through its 4 O, Zn shares corners with 6 Cu and 6 Ru. Through its 6 O, Ru shares edges with 4 Cu and 2 Ru, and corners with 6 Zn.", "The magnetic order is undecided, since the lowest states are too close to rank with confidence.", "It has no gap, as the valence and conduction bands overlap, by at least 0.53 eV."]}, "run_times": {"relaxation_and_ground_state": ["The learned potential PET-MAD, first guess at the structure, which DFT may not use (14 atoms): 12 s on 4 vCPUs (Intel Xeon).", "r²SCAN single point, 5 runs (14 atoms): from 8 s (180 k-points, light settings) to 16 s (6×6×6 k-mesh, spin-polarised, light settings) on 4 vCPUs (AMD EPYC), summing to 71 s.", "r²SCAN single point, 11 runs (spin-polarised): from 9 s (14 atoms, 180 k-points, light settings) to 32 s (28 atoms, 108 k-points, light settings) on 16 vCPUs (AMD EPYC), summing to 3.3 min.", "r²SCAN relaxation, 2 runs (14 atoms, 245 k-points, spin-polarised): 15 s (6 steps) and 20 s (7 steps) on 16 vCPUs (AMD EPYC).", "r²SCAN single point with band energies, 5 runs (14 atoms, 576 k-points, spin-polarised): from 15 s (bands at 34 k-points) to 53 s (bands at 815 k-points) on 16 vCPUs (AMD EPYC), summing to 2.1 min.", "Together these used 1.7 vCPU-hours."]}}